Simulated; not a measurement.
{"formula": "YPd5Al2", "space_group": "I4/mmm", "property": "surface energy and work function", "of": {"face": "(1 0 1)", "terminations": ["Pd, with Pd at 0.57 Å and Al at 0.98 Å beneath it as cut", "Pd, with Al at 0.40 Å, Pd at 0.83 Å and Y at 1.41 Å beneath it as cut"]}, "method": {"name": "r²SCAN on a slab", "program": "dft", "known_error": "In our r²SCAN tests, work functions were 0.2 eV too low on average and up to 0.7 (37 faces of 16 crystals), and five elements' mean surface energies within 21% of measurement; compounds' are untested."}, "notes": ["The surface stress is rough: in our test on one face of a metal, it went from 0.8 to 1.9 N/m with the mesh and the thickness.", "The cut breaks 25.2 Pd–Pd (2.91 to 2.98 Å), 12.6 Pd–Al (2.55 to 2.61 Å), 12.6 Y–Pd (2.91 to 2.98 Å) and 6.3 Al–Al (2.91 Å) bonds per nm², for the two new faces together.", "The slab's two sides differ, so its energy and stress are their means, and any pair of numbers is in the order of the terminations.", "The slab is bare and stoichiometric. A learned potential (PET-OMat) chose its cut and starting positions, from which r²SCAN relaxed it, with its middle held. A reconstruction may have been missed, and no other thickness was tried."], "structure": {"cell": {"a": 4.111, "c": 14.871}, "sites": [["Y", "2a", 0, 0, 0], ["Pd", "2b", 0, 0, 0.5], ["Pd", "8g", 0, 0.5, 0.1448], ["Al", "4e", 0, 0, 0.2533]], "relaxed_in": "r²SCAN", "starting_structure": "a calculated one from the Materials Project", "slab": {"atoms": 24, "thickness_A": 11.9, "surface_cell": {"a": 4.11, "b": 7.98, "gamma": 104.9}}}, "values": {"mean_surface_energy_J_per_m2": 1.69, "work_function_eV": [4.45, 4.32], "mean_tensile_surface_stress_averaged_over_directions_N_per_m": 1.4, "outer_atoms_move_out_from_slab_middle_A": [{"Pd": -0.16}, {"Pd": -0.13}]}, "ground_state": {"method": "r²SCAN", "program": "dft", "energy_above_hull_meV_per_atom": 0, "magnetic_order": "none"}, "notes_on_the_results": {"notes": ["Another cut of this face gives 1.68 J/m²."]}, "run_times": {"this_property": ["The learned potential PET-OMat, first guess at the structure, which DFT may not use (8 atoms): 14 s on 4 vCPUs (AMD EPYC).", "The learned potential PET-OMat, screening and relaxations of candidate slabs, 3 runs (at most 112 atoms): from 32 s (1 face) to 3.4 min (14 faces) on 16 vCPUs, summing to 4.6 min.", "r²SCAN relaxation in a fixed cell, 5 runs (cell with vacuum): from 10 s (16 atoms, 81 k-points, 4 steps) to 6.0 min (64 atoms, 20 k-points, 9 steps) on 16 vCPUs (AMD EPYC), summing to 9.3 min.", "r²SCAN single point, 4 runs: from 32 s (16 atoms, 196 k-points, cell with vacuum) to 2.1 min (8 atoms, 1,764 k-points) on 4 vCPUs (AMD EPYC), summing to 5.7 min.", "r²SCAN single point, 6 runs: from 54 s (16 atoms, 882 k-points) to 3.7 min (64 atoms, 42 k-points, cell with vacuum) on 16 vCPUs (AMD EPYC), summing to 11 min.", "Together these used 7.0 vCPU-hours.", "These runs were for 5 cuts of its faces together."]}}